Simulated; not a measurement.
{"formula": "VSiF6", "space_group": "R-3", "property": "vacancy", "of": {"defect": "V vacancy", "charge": 0}, "method": {"name": "r²SCAN+U (U = 1 eV on V) supercell, relaxed in a fixed cell", "program": "dft", "known_error": ""}, "notes": ["It is in a ferromagnetic supercell of 104 atoms that repeats every 11.2 Å.", "With a U, the energy of elemental V has a shift that is fitted to measured formation enthalpies.", "In the compound the chemical potential of V is at most its element's, and wherever it is lower, the vacancy costs less by as much.", "Only the neutral defect was calculated, though in a crystal with a gap a charged one may cost less.", "The remaining notes are on the crystal's structure and ground state.", "In our tests on five chlorides and bromides, the gap in r²SCAN with a U was up to 1.5 eV too narrow. We have tested no fluoride, whose gap may be several eV too narrow.", "r²SCAN+U can choose the wrong magnetic order, or give one to a crystal that really has none."], "caution": "Some of these results are doubtful; see the notes after them.", "structure": {"cell": {"a": 4.933, "c": 13.118}, "sites": [["V", "3a", 0, 0, 0], ["Si", "3b", 0, 0, 0.5], ["F", "18f", 0.027, 0.2925, 0.5744]], "relaxed_in": "r²SCAN+U (U = 1 eV on V)", "starting_structure": "a calculated one from the Alexandria database"}, "values": {"formation_energy_with_its_atom_put_in_its_element_eV": 4.14, "element_as": "V's fitted energy", "change_of_net_moment_muB": -5.0}, "ground_state": {"method": "r²SCAN+U", "program": "dft", "energy_above_hull_meV_per_atom": 0, "magnetic_order": "ferromagnetic", "kind_of_order_is_decided_in_this_method": false}, "notes_on_the_results": {"notes": ["Relaxing moves the nearest atoms: 6 F by 0.11 Å outwards.", "The crystal's gap in r²SCAN+U is 3.82 eV, and the vacancy leaves 2.0 holes in the valence band or near it. Further empty levels lie down to about 0.2 eV under the conduction band.", "If V's charge in the crystal is +2, as was assumed, its vacancy leaves two holes. A U can hold them on single atoms, so relaxations were started with them on chosen atoms, and with none chosen. In the lowest, no single atom with a U takes up much of them. Every start ended in that state. No start put a lone hole on a single anion. Other placements may be lower.", "A learned potential (PET-OMat) gave DFT its first guess, and found no other low minimum by pushing the atoms around this vacancy. Four further starting structures for DFT had a new bond or two between the vacancy's anions, or one anion moved into the empty site. Those gave no clearly lower form.", "The remaining notes are on the crystal's structure and ground state.", "The magnetic order is undecided, since the lowest states are too close to rank with confidence.", "The gap depends on the order: in r²SCAN+U and on the same k-points, another state, with opposed spins and no net moment, has a gap that is 0.12 eV wider."]}, "run_times": {"this_property": ["The learned potential PET-OMat, relaxations of a supercell with a vacancy (103 atoms, 1 defect position): 92 s on 16 vCPUs (AMD EPYC).", "r²SCAN+U relaxation in a fixed cell, 11 runs (2×2×2 k-mesh, spin-polarised): from 39 s (103 atoms, 5 steps) to 5.4 min (103 atoms, 14 steps) on 16 vCPUs (AMD EPYC), summing to 34 min.", "r²SCAN+U single point (8 atoms, 104 k-points, spin-polarised): 10 s on 4 vCPUs (AMD EPYC).", "r²SCAN+U single point, 2 runs (spin-polarised): 10 s (8 atoms, 351 k-points) and 3.0 min (103 atoms, 3×3×3 k-mesh) on 16 vCPUs (AMD EPYC).", "Together these used 10 vCPU-hours.", "Its runs, timed or not, include those on the perfect crystal, but not any shared ones behind its element's energy."]}}